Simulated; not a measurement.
{"formula": "NdGa2Al2", "space_group": "I4/mmm", "property": "relaxed structure and formation energy", "method": {"name": "r²SCAN", "program": "our DFT code", "known_error": "On compounds of trivalent lanthanides with 4f in the core in our tests, it missed measured volumes by 1.5% and five formation enthalpies by 0.1 eV per atom on average. Its competing phases and elements may have used one too. Put on one zero, their energies agreed within 0.13 meV per atom in nine of ten, but about one magnetic run in fifty ended in another state."}, "notes": ["A learned potential took the relaxation's first steps, and DFT finished it. No distortion of lower symmetry was looked for, except any that an order of spins or orbitals brings, so the crystal may be unstable against one.", "The hull is built from a list of measured and predicted phases of these elements, in the same method. Most of those were relaxed by a learned potential and then loosely by DFT, which in a few left the potential's cell as it was.", "The states at the Fermi level are averaged over about 0.1 eV.", "The formation energy is relative to double hcp Nd, α-Ga and fcc Al.", "Our list of phases has no other structure of this formula, so none was compared.", "Nd is calculated as trivalent, with its 4f electrons held in the core, so their moment and levels are left out. Its PAW file is pslibrary's, regenerated with an added f projector that was set by agreement with VASP.", "Holding 4f in the core leaves false steps in formation energy from one lanthanide to the next. The energy above the hull mostly cancels these steps. A frozen 4f shell overstates the lanthanides' contraction. In our r²SCAN tests against measured cells, insulators' volumes were typically 2% too large with Pr or Nd and 1 to 2% too small with Dy to Tm, against 0.5% too large with Y, La or Lu."], "structure": {"cell": {"a": 4.195, "c": 11.138}, "sites": [["Nd", "2a", 0, 0, 0], ["Ga", "4e", 0, 0, 0.3884], ["Al", "4d", 0, 0.5, 0.25]], "relaxed_in": "r²SCAN", "before_relaxation": {"source": "a calculated one from the Materials Project", "space_group": "I4/mmm", "cell": {"a": 4.18, "c": 11.211}, "sites": [["Nd", "2a", 0, 0, 0], ["Ga", "4e", 0, 0, 0.3885], ["Al", "4d", 0, 0.5, 0.25]]}}, "values": {"formation_energy_eV_per_atom": -0.506, "energy_above_hull_meV_per_atom": 4, "band_gap_eV": 0.0, "states_at_fermi_level_per_eV_per_atom": 0.4, "unenhanced_sommerfeld_coefficient_mJ_per_K2_per_mol_of_atoms": 0.95, "density_g_per_cm3": 5.72, "volume_Å3_per_atom": 19.6, "magnetic_order_without_4f_moments": "none", "dimensions_of_bonding": 3, "is_polar": false, "nearest_neighbours_Å": {"Ga–Ga": 2.49, "Ga–Al": 2.6, "Nd–Ga": 3.22}, "neighbours": {"Nd": "8 Ga at 3.22 Å and 8 Al at 3.49 Å", "Ga": "1 Ga at 2.49 Å, 4 Al at 2.60 Å and 4 Nd at 3.22 Å", "Al": "4 Ga at 2.60 Å, 4 Al at 2.97 Å and 4 Nd at 3.49 Å [distorted cuboctahedron]"}, "lowest_mixture_of_other_formulas": [{"formula": "NdGa2Al", "space_group": "Pnma", "share_of_atoms": 0.8, "formation_energy_eV_per_atom": -0.637, "structure_is_from": "Alexandria"}, {"formula": "Al", "share_of_atoms": 0.2}], "energy_above_that_mixture_meV_per_atom": 4}, "notes_on_the_results": {"notes": ["The relaxed crystal is itself among the listed phases, one from the Materials Project, and the Materials Project or the COD lists a sample in its space group.", "No lower state came from starting with parallel or opposed spins."]}, "run_times": {"relaxation_and_ground_state": ["The learned potential PET-OMat, first guess at the structure, which DFT may not use (5 atoms): 8 s on 4 vCPUs (Intel Xeon).", "Our DFT code, r²SCAN single point, 9 runs: from 5 s (5 atoms, 400 k-points, light settings) to 11 s (10 atoms, 196 k-points, spin-polarised, light settings) on 4 vCPUs (AMD EPYC), summing to 72 s.", "Our DFT code, r²SCAN single point (10 atoms, 288 k-points, spin-polarised, light settings): 9 s on 16 vCPUs (AMD EPYC).", "Our DFT code, r²SCAN relaxation (5 atoms, 400 k-points, 6 steps): 11 s on 4 vCPUs (AMD EPYC).", "Our DFT code, r²SCAN single point with band energies (5 atoms, 512 k-points, bands at 187 k-points): 9 s on 4 vCPUs (AMD EPYC).", "Together these used 9.1 vCPU-minutes."]}}